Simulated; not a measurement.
{"formula": "LiPrO2", "space_group": "P2_1/c", "property": "point defect", "of": {"defect": "Nd on Pr's site"}, "method": {"name": "HSE06 supercell at one k-point, with the atoms held where r²SCAN left them after a search in PBEsol, and corrected for its size, with the 4f electrons of Nd held in the core, as many as Nd³⁺ has", "program": "VASP 6.6.1, with our DFT code for the band gap and the permittivities, and pydefect 0.10.1 for the correction", "known_error": "This sort of defect wasn't checked systematically, but donors' levels deeper than 0.1 eV were 0.3 eV from measured ones on average, and anion vacancies' 0.5 eV; any level at which the 4f shell of Nd gains or loses an electron is missing, and so is any charge that needs one."}, "notes": ["Charges from +2 to −2 were calculated, in a supercell of 64 atoms whose images lie 9.5 Å apart. There, at one mean-value k-point, away from Γ, VASP relaxed 17 defect structures with PBEsol, and then, with r²SCAN, the best at each charge that the defect held. A relaxation stops, often at its first step in the second functional, once it is predicted to gain under 4 meV more in the first or 8 meV in the second, and that gain is counted. One that runs out of steps may have up to 50 meV left. The size correction (after Kumagai and Oba) uses a static permittivity of 15.1 to 19.5 by axis.", "An electron that might trap itself beside it wasn't sought.", "The remaining notes are on the crystal's structure and ground state.", "Pr is calculated as trivalent, with its 4f electrons held in the core, so their moment and levels are left out. Its PAW file is pslibrary's, regenerated with an added f projector that was set by agreement with VASP.", "Pr's filled 4f level can really lie above the anions' bands, and narrow the gap greatly.", "The gap in r²SCAN is usually too narrow, unless a real 4f level lies inside it."], "caution": "Some of these results are doubtful; see the notes after them.", "structure": {"cell": {"a": 5.813, "b": 6.146, "c": 5.827, "beta": 102.26}, "sites": [["Li", "4e", 0.1638, 0.1418, 0.1888], ["Pr", "4e", 0.2989, 0.57, 0.1984], ["O", "4e", 0.0733, 0.6305, 0.7961], ["O", "4e", 0.4084, 0.2386, 0.9838]], "relaxed_in": "r²SCAN", "starting_structure": "a calculated one from the Materials Project"}, "values": {"stable_charges": null, "transition_levels": null}, "ground_state": {"method": "r²SCAN", "program": "our DFT code", "energy_above_hull_meV_per_atom": 0, "magnetic_order_without_4f_moments": "none"}, "notes_on_the_results": {"notes": ["VASP then ran HSE06 on three of the defect's structures and on the perfect cell, with the atoms held. Those are the states that were stable in r²SCAN or might become so, and the hybrid hasn't tested any other charge. The valence-band top is the perfect cell's highest level, moved by r²SCAN's step from its k-point to the true top, and the gap of 5.0 eV is HSE06's by our DFT code. The 4f electrons of Pr are held in the core, so any band edge, level or trapping that they would bring is left out.", "Its levels in HSE06 aren't settled, since the study in r²SCAN, with self-interaction taken out, traps a hole on it, and the hybrid binds it less than that study does, and by under 0.6 eV if at all, on a structure from that study.", "Counting from the valence-band top, the study from r²SCAN's energies, in the same gap, has (+1/0) at 0.32 eV. That study's energy at a charge of +1 isn't plain r²SCAN's, whose self-interaction tends to spread a carrier. The trapped hole's energy is taken from its orbital, as calculated in the same structure without that carrier. Not all of that study's levels are settled.", "These further numbers aren't settled. By HSE06's own states, at +2, +1 and 0, (+1/0) lies 0.02 eV inside the valence band, and (+2/0) lies 0.27 eV above the valence-band top.", "The remaining notes are on the crystal's structure and ground state.", "Learned potentials relaxed some other structures of this formula and put them higher, and DFT didn't calculate them, so one may still be lower."]}, "run_times": {"this_property": ["Our DFT code, r²SCAN single point (16 atoms, 48 k-points): 10 s on 4 vCPUs (AMD EPYC).", "Our DFT code, HSE06 single point with band energies (16 atoms, 30 k-points, bands at 3 k-points): 73 s on 16 vCPUs (AMD EPYC).", "Our DFT code, r²SCAN single point with band energies (16 atoms, 90 k-points, bands at 4 k-points): 12 s on 4 vCPUs (AMD EPYC).", "Our DFT code, r²SCAN DFPT Γ-point phonons, permittivity and Born charges with their ground state (16 atoms, 48 k-points, 4×4×4 k-mesh for the field's response in a reduced basis, 128-point k-mesh for the sum of the electric susceptibility): 4.5 min on 16 vCPUs (AMD EPYC).", "pydefect, finite-size charge corrections, 24 runs: 2 to 6 s each on 4 vCPUs, summing to 69 s.", "Its runs, timed or not, include those on the perfect crystal, and the semilocal search for the defect's structures."]}}